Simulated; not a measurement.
{"formula": "SrBe6ON4", "space_group": "C2/c", "property": "relaxed structure and formation energy", "method": {"name": "r²SCAN", "program": "dft", "known_error": "On compounds other than oxides and halides in our tests, it missed measured formation enthalpies by 0.06 eV per atom and volumes by 1.6% on average. Its competing phases and elements may have used any of our builds. Put on one zero, their energies agreed within 0.13 meV per atom in nine of ten, but about one magnetic run in fifty ended in another state."}, "notes": ["A learned potential took the relaxation's first steps, and DFT finished it. No distortion of lower symmetry was looked for, except any that an order of spins or orbitals brings, so the crystal may be unstable against one.", "The hull is built from a list of measured and predicted phases of these elements, in the same method. Most of those were relaxed by a learned potential and then loosely by DFT, which in a few left the potential's cell as it was.", "A label such as Be1 counts that element's sites, in the structure's order.", "The formation energy is relative to fcc Sr (ferromagnetic in r²SCAN, unlike the real metal; the moments lower that metal by about 8 meV per Sr atom), hcp Be, O₂ molecules and N₂ molecules.", "Our list of phases has no other structure of this formula, so none was compared.", "The gap in r²SCAN is typically 20 to 30% too narrow, by our tests."], "structure": {"cell": {"a": 13.894, "b": 5.752, "c": 4.979, "beta": 90.21}, "sites": [["Sr", "4e", 0, 0.2046, 0.25], ["Be", "8f", 0.1123, 0.3607, 0.7461], ["Be", "8f", 0.1963, 0.1092, 0.9369], ["Be", "8f", 0.2036, 0.3611, 0.3952], ["O", "4e", 0, 0.6586, 0.25], ["N", "8f", 0.1674, 0.3877, 0.0666], ["N", "8f", 0.1694, 0.1346, 0.5981]], "relaxed_in": "r²SCAN", "before_relaxation": {"source": "a calculated one from the Open Quantum Materials Database", "space_group": "C2/c", "cell": {"a": 13.892, "b": 5.74, "c": 4.978, "beta": 90.17}, "sites": [["Sr", "4e", 0, 0.203, 0.25], ["Be", "8f", 0.1123, 0.361, 0.7459], ["Be", "8f", 0.1961, 0.1097, 0.9371], ["Be", "8f", 0.2034, 0.3608, 0.395], ["O", "4e", 0, 0.6615, 0.25], ["N", "8f", 0.1669, 0.3874, 0.067], ["N", "8f", 0.1693, 0.1338, 0.5983]]}}, "values": {"formation_energy_eV_per_atom": -1.52, "energy_above_hull_meV_per_atom": 0, "cohesive_energy_eV_per_atom": 5.4, "band_gap_eV": 3.8, "gap_is_direct": false, "least_direct_gap_eV": 3.92, "density_g_per_cm3": 3.57, "volume_Å3_per_atom": 8.29, "magnetic_order": "none", "dimensions_of_bonding": 3, "is_polar": false, "nearest_neighbours_Å": {"Be–O": 1.56, "Be–N": 1.66, "Sr–O": 2.61}, "neighbours": {"Sr": "4 O (3 at 2.61 and 1 at 3.14 Å), 6 N (2 at 2.71, 2 at 2.95 and 2 at 3.15 Å) and 8 Be (2 at 2.95, 4 at 3.05 and 2 at 3.09 Å) [2 more N at 3.66 Å]", "Be1": "1 O at 1.56 Å and 3 N (1 at 1.69, 1 at 1.77 and 1 at 1.87 Å) [BeON₃ tetrahedron, uneven bonds, angles 101 to 118°]", "Be2": "4 N at 1.66 to 1.89 Å [BeN₄ tetrahedron, uneven bonds, angles 102 to 122°]", "Be3": "4 N (2 at 1.72, 1 at 1.75 and 1 at 1.76 Å) [BeN₄ tetrahedron, angles 105 to 123°]", "O": "2 Be at 1.56 Å (172° apart) and 4 Sr (3 at 2.61 and 1 at 3.14 Å)", "N1": "6 Be at 1.72 to 1.89 Å and 1 Sr at 2.71 Å", "N2": "5 Be at 1.66 to 1.76 Å and 2 Sr at 2.95 and 3.15 Å"}, "shortest_distances_of_other_pairs_Å": {"Be–Be": 2.09, "Sr–Sr": 3.43}, "lowest_mixture_of_other_formulas": [{"formula": "Be3N2", "space_group": "Ia-3", "share_of_atoms": 0.521, "formation_energy_eV_per_atom": -1.219, "structure_is_from": "the Materials Project"}, {"formula": "SrBe2N2", "space_group": "I4/mcm", "share_of_atoms": 0.312, "formation_energy_eV_per_atom": -1.223, "structure_is_from": "the Materials Project"}, {"formula": "SrBe3O4", "space_group": "P-62c", "share_of_atoms": 0.167, "formation_energy_eV_per_atom": -2.989, "structure_is_from": "the Materials Project"}], "energy_above_that_mixture_meV_per_atom": -5}, "notes_on_the_results": {"notes": ["Through its 4 O and 6 N, Sr shares faces with 2 Sr, edges with 2 Sr and 14 Be, and corners with 4 Sr and 12 Be. Through its 1 O and 3 N, Be1 shares edges with 4 Sr and 3 Be, and corners with 9 Be (Be–N/O–Be 109 to 172°). Through its 4 N, Be2 shares edges with 2 Sr and 4 Be, and corners with 2 Sr and 10 Be (Be–N–Be 102 to 166°). Through its 4 N, Be3 shares edges with 1 Sr and 5 Be, and corners with 4 Sr and 8 Be (Be–N–Be 102 to 167°).", "The relaxed crystal is itself among the listed phases, one from OQMD.", "No moments survive from a start with parallel spins.", "The band gap is indirect, from the zone-boundary point k = (1, 0, 0) to a point near k = (0.89, 0, −0.47). The least direct gap lies at Γ. Here k is in the reciprocal axes of the conventional cell."]}, "run_times": {"relaxation_and_ground_state": ["The learned potential PET-MAD, first guess at the structure, which DFT may not use (24 atoms): 19 s on 4 vCPUs (AMD EPYC).", "r²SCAN single point (24 atoms, 48 k-points, spin-polarised): 12 s on 4 vCPUs (Intel Xeon).", "r²SCAN single point (24 atoms, 192 k-points): 13 s on 16 vCPUs (Intel Xeon).", "r²SCAN relaxation (24 atoms, 48 k-points, 7 steps): 18 s on 16 vCPUs (Intel Xeon).", "r²SCAN single point with band energies (24 atoms, 48 k-points, bands at 109 k-points): 4 s on 16 vCPUs (AMD EPYC).", "r²SCAN single point with band energies, 2 runs (24 atoms, 48 k-points): 13 s (bands at 25 k-points) and 18 s (bands at 10 k-points) on 4 vCPUs (Intel Xeon).", "Together these used 13 vCPU-minutes."]}}